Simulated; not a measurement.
{"formula": "Ti4CN3", "space_group": "Pm-3m", "property": "pair of antisites", "of": {"defect": "C and N on each other's sites", "charge": 0}, "method": {"name": "r²SCAN supercell, relaxed in a fixed cell", "program": "dft", "known_error": "It wasn't checked against measurement; in seven tests a larger cell changed it by up to 0.34 eV, and may change it by more where the two atoms aren't neighbours or leave their sites."}, "notes": ["Two nearby atoms of unlike elements, from among C and N, were exchanged in a supercell of 72 atoms that repeats every 9.5 Å, and all atoms were relaxed in the fixed cell."], "caution": "Some of these results are doubtful; see the notes after them.", "values": {"energy_to_exchange_two_nearby_atoms_eV": -0.01}, "structure": {"cell": {"a": 4.254}, "sites": [["Ti", "1a", 0, 0, 0], ["Ti", "3c", 0, 0.5, 0.5], ["C", "1b", 0.5, 0.5, 0.5], ["N", "3d", 0.5, 0, 0]], "relaxed_in": "r²SCAN", "starting_structure": "an ordered model of a disordered alloy, made by putting other elements into a structure from the Materials Project or the Crystallography Open Database and relaxing it with the learned potential PET-OMat"}, "ground_state": {"method": "r²SCAN", "program": "dft", "energy_above_hull_meV_per_atom": 5, "magnetic_order": "none"}, "notes_on_the_results": {"notes": ["The pair is C–N (3.01 Å), whose exchange takes −0.01 eV. Since that is below zero, the crystal is lower with some atoms exchanged than in this order.", "The mean distance to the atoms that were nearest to each site goes from 2.13 to 2.15 Å with N on C's site (6 Ti) and from 2.13 to 2.11 Å with C on N's site (6 Ti).", "A learned potential (PET-OMat) gave DFT its first guess, and found no other low minimum by pushing the atoms around this pair, leaving aside any in which it goes back. The relaxation kept any symmetry that the pair has, which may be all that stops its atoms from going back."]}, "run_times": {"this_property": ["The learned potential PET-OMat, relaxations of a supercell with an antisite pair (72 atoms, 1 defect position): 19 s on 16 vCPUs (AMD EPYC).", "r²SCAN relaxation in a fixed cell, 2 runs (72 atoms, 3×3×3 k-mesh, 4 steps): 54 to 68 s each on 16 vCPUs (AMD EPYC).", "r²SCAN single point, 4 runs: from 22 s (8 atoms, 1,944 k-points) to 4.3 min (72 atoms, 6×6×6 k-mesh) on 16 vCPUs (AMD EPYC), summing to 8.2 min.", "r²SCAN single point (8 atoms, 243 k-points): 12 s on 4 vCPUs (AMD EPYC).", "Together these used 2.8 vCPU-hours.", "Its runs, timed or not, include those on the perfect crystal."]}}